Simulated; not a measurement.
{"property": "XPS core-level shifts at a defect", "host": "monoclinic ZrO₂", "formula": "ZrO2", "space_group": "P2_1/c", "defect": "Ga on a site of Zr next to a vacancy of O", "symbol": "Ga_Zr–v_O(-1)", "charge": -1, "series": ["Core-level shifts of Ga in monoclinic ZrO₂", "Core-level shifts of the host's atoms around a guest on a site of Zr next to a vacancy of O in monoclinic ZrO₂"], "method": "Every value is calculated by DFT, and not measured, in the plane-wave PAW program VASP 6.6.1. The cell has 144 sites, on a lattice from r²SCAN in our DFT code, with one mean-value k-point, a cutoff of 410 eV, a finer grid for the density than usual and the PAW files Ga_d_GW, O and Zr_sv. The start is the lowest state of this charge in an earlier search of many sites, shapes and spins, in r²SCAN and HSE06. Its relaxation is in the meta-GGA r²SCAN, as a closed shell. That state's bonds, charges and core levels are used to choose at most three atoms, within 5.5 Å of the defect. On that structure, r²SCAN, the screened hybrid HSE06 and the GGA PBEsol give each one's binding energy as the difference of two total energies (ΔSCF), without and with a whole core hole. Its electron leaves the cell, the valence electrons relax, and the atoms and the other core electrons are held. The hole has no spin, and there is no spin–orbit coupling. Such an energy holds a constant of the PAW file, so only its shift is given, from a reference in the same supercell. Our own code aligns each cell with the perfect one by its far atoms' core levels, and takes out the potential of a charged defect's images, as Kumagai and Oba's point charges (Phys. Rev. B 89, 195205) in the crystal's calculated static permittivity. Bader charges are from critic2, with the smooth valence density summed in the whole density's basins, so they can differ from all-electron ones. The warm-ups start from neutral atoms' density, which in a charged cell draws a harmless warning from VASP's mixer (BRMIX).", "definitions": "A positive shift is to a higher binding energy. It's that between two peaks of one sample, with one Fermi level, in the limit of few defects. A defect that moves the Fermi level also moves all the peaks together, which isn't counted. A charged defect's own potential is counted, with no screening by free carriers or by a nearby defect of the other sign. The initial-state part is from the Kohn–Sham core level in the ground state, and the screening part is the rest, which is negative where the electrons screen the hole better than at the reference. The final state is the one that an SCF with a closed shell reached, and there are no satellites, widths or intensities. Few atoms lie beside a dilute defect, so a shift doesn't show that its peak could be seen. A small v is a vacancy.", "lab_check": "This method missed its lab check, whose mark was a mean miss of 25%. On 36 shifts of a host's atom with one or two known bonds changed, r²SCAN's mean miss was 0.63 eV, or 56% of the measured shifts' mean size (59% in HSE06 and 52% in PBEsol). Of the 34 that were measured at 0.3 eV or more, it gave 33 the right sign and 1 almost no shift, but it gave the smaller shift of Si–H in silicon the wrong sign. All are lines of O, C, Si, Ge or As, so no metal's line was checked, and none was measured at a lone defect in a bulk crystal. They are of the same bond at a surface, at an interface or in a film, where its strain, screening and charge differ. Our shift was too large in 13 of the 14 where our defect was charged (mostly O–H), and too small in 15 of the 22 where it was neutral. On 6 shifts between two forms of a guest, mostly in heavily doped or implanted samples, r²SCAN's mean miss was 2.55 eV (89%), with every sign right. Most of that miss is from two shifts in SiO₂ between forms of opposite charge, which it made about 2.5 times too large.", "known_error": "In our tests in r²SCAN, a cell about twice as large moved 35 shifts at 16 charged defects by a mean 0.02 eV (1.5% of their mean size) and at most 0.08, and 12 shifts at 6 neutral ones by a mean 0.04 eV (6%) and at most 0.15, at a deep defect in silicon. A cutoff of 600 eV with harder PAW files for the light elements moved 20 shifts by a mean 0.01 eV (0.7%). Like atoms' core levels in the perfect cells differ by up to 0.04 eV, and mostly by under 0.01, so a shift of under 0.1 eV means little. Searching 61 defects again, with three times the random moves, found a lower state at 7 of their 183 stable charges (4%).", "lines": [{"line": "Ga 2p", "atom": "Ga1", "which": "the defect's own Ga", "neighbours_in_r²SCAN": "3 O at 1.95 to 2.38 Å", "Bader_charge_in_r²SCAN_e": 0.85, "against": "the line of Ga_Zr(-1) in the same crystal", "shift_eV": {"r²SCAN": -0.3, "HSE06": -0.31, "PBEsol": -0.23}, "agreement_between_methods": "The three methods agree on the sign. They span 0.08 eV, or 29% of their mean size.", "parts_in_r²SCAN_eV": {"initial_state": 0.08, "screening": -0.38}, "alignment_and_images_included_in_r²SCAN_eV": -0.02, "reference_sites_in_r²SCAN": [{"neighbours": "6 O at 1.93 to 2.25 Å", "Bader_charge_e": 1.99}]}, {"line": "O 1s", "atom": "O3", "which": "the O whose bonds the defect changes most, or one of several such, which is on or near a site of its own, 2.1 Å from the nearest part of the defect", "neighbours_in_r²SCAN": "1 Ga at 2.08 Å and 3 Zr at 2.20 to 2.27 Å", "Bader_charge_in_r²SCAN_e": -1.34, "against": "the line of O on the same kind of site in the perfect crystal", "shift_eV": {"r²SCAN": -0.4, "HSE06": -0.43, "PBEsol": -0.39}, "shift_from_the_mean_line_of_all_its_sites_eV": {"r²SCAN": -0.18, "HSE06": -0.18, "PBEsol": -0.17}, "agreement_between_methods": "The three methods agree on the sign. They span 0.04 eV, or 10% of their mean size.", "parts_in_r²SCAN_eV": {"initial_state": -0.17, "screening": -0.23}, "alignment_and_images_included_in_r²SCAN_eV": -0.26, "reference_sites_in_r²SCAN": [{"is_this_atom's": true, "share": 0.5, "neighbours": "4 Zr at 2.15 to 2.27 Å", "Bader_charge_e": -1.36, "shift_from_the_mean_eV": 0.22}, {"share": 0.5, "neighbours": "3 Zr at 2.05 to 2.16 Å", "Bader_charge_e": -1.3, "shift_from_the_mean_eV": -0.22}]}, {"line": "Zr 3d", "atom": "Zr5", "which": "the Zr whose bonds the defect changes most, or one of several such, which is on or near a site of its own, 2.2 Å from the nearest part of the defect", "neighbours_in_r²SCAN": "6 O at 2.00 to 2.26 Å", "Bader_charge_in_r²SCAN_e": 2.57, "against": "the line of Zr in the perfect crystal", "shift_eV": {"r²SCAN": -0.45, "HSE06": -0.48, "PBEsol": -0.41}, "agreement_between_methods": "The three methods agree on the sign. They span 0.07 eV, or 16% of their mean size.", "parts_in_r²SCAN_eV": {"initial_state": -0.24, "screening": -0.21}, "alignment_and_images_included_in_r²SCAN_eV": -0.26, "reference_sites_in_r²SCAN": [{"neighbours": "7 O at 2.05 to 2.27 Å", "Bader_charge_e": 2.67}]}], "structure_in_r²SCAN": {"shape": "One Ga lies 0.95 Å from a 7-fold site of Zr, with 3 O at 1.95 to 2.38 Å. A 3-fold site of O is empty, 1.21 Å from the Ga. The empty site of O is of kind 2 of 2, which has 3 Zr at 2.05 to 2.16 Å in the perfect crystal.", "largest_force_eV_per_Å": 0.03, "triplet_above_the_closed_shell_at_this_structure_and_k_point_eV": 2.9, "nearest_and_most_shifted_atoms": {"columns": "atom, x, y and z (Å from the defect's middle), Bader charge (e), and initial-state shift (eV; Ga 2p, O 1s and Zr 3d) from its own site in the perfect crystal, or for one of the defect's own atoms from its reference", "rows": ["Ga1 0.458 -0.321 0.231 +0.85 +0.08", "O2 0.070 -2.135 0.836 -1.30 -0.16", "O3 1.850 0.640 1.440 -1.34 -0.17", "Zr4 -1.690 1.900 0.510 +2.57 +0.06", "Zr5 -1.177 -0.396 -2.214 +2.57 -0.24", "O6 0.487 -1.442 -1.868 -1.27 -0.37", "O7 -2.620 0.791 -1.114 -1.39 +0.15", "O8 2.428 0.871 -1.214 -1.31 -0.51", "O9 -0.872 1.135 2.348 -1.32 +0.04", "O10 -0.036 1.182 -2.823 -1.32 -0.09", "O11 0.082 2.886 0.733 -1.31 +0.00", "O12 -2.284 -1.882 -0.922 -1.37 -0.05", "O13 2.542 -1.961 1.837 -1.31 -0.73", "O14 -3.222 0.719 1.472 -1.36 -0.08", "O15 3.008 -1.987 -1.060 -1.31 -0.85", "O16 -0.372 -1.444 3.450 -1.31 -0.18", "Zr17 0.872 -2.897 2.673 +2.66 -0.31", "Zr18 1.707 -2.896 -2.532 +2.65 -0.34", "Zr19 3.879 -0.359 -2.123 +2.67 -0.31", "Zr20 3.451 -3.305 0.449 +2.67 -0.37"]}, "references": {"Ga_Zr(-1)": "One Ga lies on a 7-fold site of Zr, with 6 O at 1.93 to 2.25 Å."}, "primitive_cell_Å": ["5.1534 0.0000 -0.0098", "0.0000 5.2249 0.0000", "-0.8617 0.0000 5.2606"], "supercell_matrix": [[-1, -2, -1], [1, -2, 1], [-2, 1, 1]], "nearest_image_Å": 12.5}, "run_times": ["r²SCAN relaxation in VASP, with core levels and a triplet's single point, 2 runs (143 to 144 atoms): 807 to 1,175 s each on 16 vCPUs (AMD EPYC).", "r²SCAN relaxation of the perfect cell in VASP, with core levels (144 atoms): 244 s on 16 vCPUs (Intel Xeon).", "r²SCAN single point in VASP, and its Bader charges in critic2, 3 runs (143 to 144 atoms): 362 to 491 s each on 16 vCPUs (AMD EPYC, Intel Xeon).", "r²SCAN single points without a core hole and with each, in VASP, from a semilocal warm-up, 4 runs (143 to 144 atoms): 432 to 1,613 s each on 16 vCPUs (AMD EPYC, Intel Xeon).", "HSE06 single point without a core hole, in VASP, from a semilocal warm-up, 3 runs (143 to 144 atoms): 681 to 1,337 s each on 16 vCPUs (AMD EPYC, Intel Xeon).", "HSE06 single point with a core hole, in VASP, from a semilocal warm-up, 7 runs (143 to 144 atoms): 877 to 1,776 s each on 16 vCPUs (AMD EPYC, Intel Xeon).", "PBEsol single points without a core hole and with each, in VASP, from a semilocal warm-up, 4 runs (143 to 144 atoms): 292 to 688 s each on 16 vCPUs (AMD EPYC).", "PBEsol single point without a core hole, in VASP, from a semilocal warm-up (144 atoms): 203 s on 16 vCPUs (AMD EPYC)."]}